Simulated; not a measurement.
{"formula": "Cu4ZnAl3", "space_group": "Pmma", "property": "plasma frequency and Fermi velocity", "method": {"name": "r²SCAN", "program": "The DFT code and BoltzTraP2 26.3.1", "known_error": "In our tests on 28 metals, its plasma frequencies missed the measured ones by 13% in the median and were mostly too high, most of all in the magnets Fe and FeSn, at 1.7 and 2.6 times the measured."}, "notes": ["BoltzTraP2 interpolated the bands from 1134 irreducible k-points. The sums over the Fermi surface are at 300 K, without spin–orbit coupling. The plasma frequency is Drude's, unscreened. All electrons are taken to have one mean free path λ, which isn't calculated. Correlations that make electrons heavier are left out."], "values": {"plasma_frequency_eV": 6.42, "rms_fermi_velocity_1e5_m_per_s": 10.8, "resistivity_times_mean_free_path_1e-16_ohm_m2": 13.5, "lowest_plasma_frequency_eV": 6.1, "highest_plasma_frequency_eV": 6.94, "resistivity_times_mean_free_path_along_best_axis_1e-16_ohm_m2": 12.3, "resistivity_times_mean_free_path_along_worst_axis_1e-16_ohm_m2": 14.3}, "structure": {"cell": {"a": 8.457, "b": 5.464, "c": 4.44}, "sites": [["Cu", "4g", 0, 0.2515, 0], ["Cu", "4k", 0.25, 0.2505, 0.3751], ["Zn", "2c", 0, 0, 0.5], ["Al", "2d", 0, 0.5, 0.5], ["Al", "2e", 0.25, 0, 0.8841], ["Al", "2f", 0.25, 0.5, 0.891]], "relaxed_in": "r²SCAN", "starting_structure": "a calculated one from the Alexandria database"}, "ground_state": {"method": "r²SCAN", "program": "dft", "energy_above_hull_meV_per_atom": 27, "magnetic_order": "none"}, "notes_on_the_results": {"notes": ["The plasma frequency is 6.94 eV along a, 6.18 along b and 6.10 along c, with a root mean square of 6.42. On their own k-mesh, these sums have 0.17 states per eV and atom at the Fermi level.", "The resistivity times λ is 12.3 × 10⁻¹⁶ Ω m² along a, 14.0 along b and 14.3 along c, with a harmonic mean of 13.5."]}, "run_times": {"this_property": ["r²SCAN single point with band energies, 8 runs (16 atoms, 240 k-points): from 12 s (bands at 72 k-points) to 33 s (bands at 567 k-points) on 16 vCPUs (AMD EPYC), summing to 3.3 min.", "BoltzTraP2, band interpolation and Boltzmann transport, 4 runs (16 atoms): from 9 s (6 bands, 72 irreducible k-points) to 18 s (7 bands, 1,134 irreducible k-points) on 4 vCPUs (AMD EPYC), summing to 48 s.", "Together these used 55 vCPU-minutes."]}}